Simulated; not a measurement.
{"material": "HfNi₂Ga on 4H-SiC(0001)", "family": "contacts to silicon carbide", "design": {"semiconductor": "4H-SiC", "face": "(0001)", "contact": "HfNi2Ga"}, "name": "HfNi₂Ga on 4H-SiC(0001)", "semiconductor": "4H-SiC", "semiconductor_face": "(0001)", "contact": "HfNi2Ga", "contact_structure": "relaxed from COD 1523077", "contact_space_group": "Fm-3m", "spin": "none, so any magnetic order is left out", "terminating_element": null, "segregated_element": null, "method": "Periodic cells of alternating semiconductor and contact, each with two interfaces and its own orientation of the contact, which takes the strain. The learned potential PET-MAD chose each cell's endings and arrangement. Our DFT code then relaxed all but the semiconductor's middle in r²SCAN (PAW, 480 eV). A barrier joins r²SCAN's Fermi level to the bulk's HSE06 band edges through the electrostatic potential in that middle, with spin–orbit coupling in the valence edge. It is the named face's, and the interface energy is the mean of that face's and the opposite one's. The interface energy is against the bulk semiconductor and the strained contact, whose strain energy is the learned potential's, at the chemical potentials given, which are in the middle of any range that is left free, and against the pure element for any added atoms. That with no reservoir has each cell at the potentials that favour it least, of those that the two crystals allow. A relaxation has settled once its forces are under 0.12 eV/Å and the next step promises under 0.03 eV, or once they are under 0.35 eV/Å and two steps have gained under 0.03 eV.", "check_against_measurements": {"summary": "This method failed its comparison with measurements on such contacts. Against 8 published barriers of cleanly laid or reacted contacts on bare 6H-SiC, it was 0.39 eV off (root mean square), and 0.18 eV too high on average. Seven more, on oxygen-covered 3C-SiC, were 0.71 eV too low. Over all 15, the difference between two contacts was 0.51 eV off, which is worse than the 0.41 eV of predicting none, and had the right sign in only 12 of 23 pairs that differ by 0.2 eV or more. Most compounds, and interface energies, are unchecked. The calculated gaps are 0.11 to 0.14 eV under the measured ones in Hara's thesis (Kyoto University). So these values are this method's, and aren't known to be a real contact's.", "properties": {}}, "notes": ["with one cell, the barrier is that of the arrangement found, and another search could give a different one", "on this polar face the barrier is rough, as the potential's slope in the semiconductor's middle is followed in a straight line to the face", "every interface is clean and at 0 K; the search lets the outer 3 to 4 Å of each crystal mix, which for a reactive metal can take up most or all of the contact, as that may be only 11 Å thick", "the search is short and can miss the lowest arrangement, and the barriers have no image lowering or band bending", "the k-mesh is shifted to leave out the zone's centre, so states at a band's very edge aren't sampled; a negative barrier means that the Fermi level lies in the band, and its size is rough", "VASP supplied the band edges' small steps from the k-mesh to the true extrema, and the spin–orbit shift", "the search could add or remove outer atoms, so the element that meets the contact needn't be the one that usually ends this face"], "electron_barrier_eV": 1.08, "hole_barrier_eV": 2.06, "hse06_band_gap_eV": 3.14, "interface_energy_J_per_m2": 1.43, "interface_energy_with_no_reservoir_J_per_m2": 2.14, "values_are": "means over the cells", "cells_without_a_result": 0, "barrier_standard_error_eV": 0.27, "barrier_standard_error_is": "from the 0.27 eV by which such a contact's cells usually scatter", "chemical_potentials_against_the_elements_eV": {"Si": -0.36, "C": -0.36, "Hf": -0.74, "Ni": -0.37, "Ga": -0.74}, "cells": [{"contact_face": "(111)", "contact_strains_percent": [-4.5, -4.5], "area_angstrom2": 57.4, "formula": "C56Ga12Hf12Ni27Si64", "electron_barrier_eV": 1.08, "hole_barrier_eV": 2.06, "interface_energy_J_per_m2": 1.43, "rough_electron_barrier_at_the_opposite_face_eV": 1.6, "k_mesh": [4, 4, 1], "largest_force_eV_per_angstrom": 0.108, "relaxation_settled": true, "thickest_mixed_layer_angstrom": 0.5, "contact_atoms": 51, "contact_atoms_over_3.6_angstrom_from_the_semiconductors": 31, "structure_from_the_learned_potential": {"lattice_angstrom": [[-1.538, 7.991, 0.0], [-6.152, -5.327, 0.0], [0.729, -2.219, 34.524]], "species": ["Ga", "Ga", "Ga", "Ga", "Ni", "Ni", "Ni", "Ni", "Hf", "Hf", "Hf", "Hf", "Ni", "Ni", "Ni", "Ni", "Si", "Si", "Si", "Si", "Si", "Si", "Si", "C", "C", "C", "C", "C", "C", "C", "Si", "Si", "Si", "Si", "Si", "Si", "Si", "C", "C", "C", "C", "C", "C", "C", "Si", "Si", "Si", "Si", "Si", "Si", "Si", "C", "C", "C", "C", "C", "C", "C", "Si", "Si", "Si", "Si", "Si", "Si", "Si", "C", "C", "C", "C", "C", "C", "C", "Si", "Si", "Si", "Si", "Si", "Si", "Si", "C", "C", "C", "C", "C", "C", "C", "Si", "Si", "Si", "Si", "Si", "Si", "Si", "C", "C", "C", "C", "C", "C", "C", "Si", "Si", "Si", "Si", "Si", "Si", "Si", "C", "C", "C", "C", "C", "C", "C", "Si", "Si", "Si", "Si", "Si", "Si", "Si", "C", "C", "C", "C", "C", "C", "C", "Si", "Si", "Si", "Si", "Si", "Si", "Si", "Ni", "Ni", "Ni", "Ni", "Si", "Ni", "Ni", "Ni", "Ga", "Ga", "Ga", "Ga", "Hf", "Hf", "Hf", "Hf", "Ni", "Ni", "Ni", "Ni", "Ga", "Ga", "Ga", "Ga", "Ni", "Ni", "Ni", "Ni", "Hf", "Hf", "Hf", "Hf", "Ni", "Ni", "Ni", "Ni"], "cartesian_positions_angstrom": [[-3.018, 0.006, -14.276], [-6.155, -2.693, -13.975], [-3.836, 3.993, -14.101], [-6.941, 1.357, -13.978], [-1.549, 4.438, -13.53], [-0.863, 0.423, -13.278], [-4.533, 1.714, -13.259], [-3.794, -2.136, -13.262], [-6.132, 3.549, -11.952], [-5.744, -0.505, -11.887], [-2.213, 2.516, -11.967], [-2.906, 5.954, -11.972], [-3.101, -0.006, -11.871], [-3.855, -2.211, -10.792], [-0.783, 0.429, -10.809], [-4.603, 1.77, -10.787], [-4.252, 4.063, -9.89], [-6.669, 1.656, -9.893], [-6.01, -3.058, -9.898], [-1.56, 4.44, -9.806], [-2.759, 1.392, -9.628], [-4.425, -0.429, -9.615], [-2.021, -0.969, -9.628], [-6.12, -3.47, -7.95], [-4.556, 4.367, -7.945], [-6.244, 1.761, -7.947], [-1.539, 4.438, -7.883], [-4.625, -0.831, -7.79], [-3.017, 1.757, -7.797], [-1.582, -0.932, -7.797], [-6.152, 3.55, -7.354], [-6.151, -1.743, -7.237], [-3.045, 3.531, -7.233], [-1.569, 6.197, -7.234], [-4.635, 0.938, -7.231], [-1.484, 0.879, -7.232], [-3.108, -1.822, -7.229], [-1.514, 0.883, -5.343], [-3.068, 3.553, -5.344], [-6.158, -1.77, -5.346], [-1.54, 6.207, -5.345], [-3.09, -1.796, -5.341], [-4.622, 0.911, -5.342], [-6.152, 3.552, -5.41], [-6.138, -3.55, -4.73], [-1.538, 4.438, -4.714], [-4.62, -0.881, -4.726], [-6.16, 1.787, -4.729], [-1.541, -0.898, -4.724], [-3.066, 1.777, -4.725], [-4.619, 4.425, -4.729], [-6.152, -3.552, -2.836], [-1.538, 4.44, -2.836], [-4.614, -0.888, -2.836], [-6.152, 1.776, -2.836], [-1.538, -0.888, -2.836], [-3.076, 1.776, -2.836], [-4.614, 4.44, -2.836], [-4.614, -2.664, -2.205], [-6.152, 0.0, -2.205], [-3.076, 0.0, -2.205], [-4.614, 2.664, -2.205], [0.0, 0.0, -2.205], [-1.538, 2.664, -2.205], [-3.076, 5.327, -2.205], [-4.614, -2.664, -0.312], [-6.152, 0.0, -0.312], [-3.076, 0.0, -0.312], [-4.614, 2.664, -0.312], [0.0, 0.0, -0.312], [-1.538, 2.664, -0.312], [-3.076, 5.327, -0.312], [-6.152, -3.552, 0.312], [-1.538, 4.44, 0.312], [-4.614, -0.888, 0.312], [-6.152, 1.776, 0.312], [-1.538, -0.888, 0.312], [-3.076, 1.776, 0.312], [-4.614, 4.44, 0.312], [-6.152, -3.552, 2.199], [-1.538, 4.44, 2.199], [-4.614, -0.888, 2.199], [-6.152, 1.776, 2.199], [-1.538, -0.888, 2.199], [-3.076, 1.776, 2.199], [-4.614, 4.44, 2.199], [-1.538, 0.888, 2.83], [-3.076, 3.552, 2.83], [-6.152, -1.776, 2.83], [-1.538, 6.215, 2.83], [-3.076, -1.776, 2.83], [-4.614, 0.888, 2.83], [-6.152, 3.552, 2.83], [-1.538, 0.885, 4.727], [-3.071, 3.555, 4.727], [-6.156, -1.778, 4.731], [-1.537, 6.217, 4.729], [-3.075, -1.769, 4.731], [-4.616, 0.892, 4.727], [-6.146, 3.55, 4.731], [-6.15, -3.56, 5.342], [-1.539, 4.447, 5.357], [-4.622, -0.883, 5.342], [-6.155, 1.773, 5.356], [-1.531, -0.888, 5.356], [-3.075, 1.777, 5.34], [-4.605, 4.446, 5.343], [-3.076, 1.777, 7.228], [-4.631, -0.883, 7.233], [-4.601, 4.455, 7.234], [-6.144, -3.568, 7.233], [-6.157, 1.766, 7.262], [-1.523, -0.887, 7.262], [-1.543, 4.454, 7.263], [-4.612, -2.662, 7.823], [-1.523, 2.669, 7.834], [-3.079, -0.013, 7.836], [-4.623, 2.676, 7.838], [-3.078, 5.343, 7.914], [-7.676, 2.659, 7.913], [-6.16, -0.006, 7.914], [-4.614, -2.662, 9.696], [-1.518, 2.658, 9.71], [-4.619, 2.689, 9.715], [-3.093, -0.014, 9.713], [-3.082, 5.353, 9.868], [-7.67, 2.654, 9.863], [-6.172, -0.014, 9.864], [-3.077, 1.778, 10.18], [-6.139, -3.514, 10.363], [-4.653, 4.436, 10.379], [-4.586, -0.918, 10.371], [-6.054, 1.757, 10.511], [-1.571, -0.794, 10.514], [-1.604, 4.366, 10.508], [-4.625, -2.666, 11.968], [-7.117, 3.016, 12.065], [-6.128, -0.661, 12.07], [-3.703, 5.676, 12.107], [-3.093, 1.782, 12.391], [-2.231, 3.894, 12.847], [-5.334, 1.475, 12.907], [-1.685, 0.0, 12.878], [-1.56, 6.219, 13.133], [-3.929, -0.574, 13.217], [-4.665, 3.71, 13.226], [-0.627, 2.214, 13.182], [-6.941, 3.042, 14.725], [-6.241, -0.848, 14.729], [-3.76, 5.82, 14.817], [-3.027, 1.796, 14.921], [-1.546, 6.222, 15.968], [-4.607, 3.592, 15.944], [-0.729, 2.226, 15.907], [-3.84, -0.455, 15.943], [-2.337, 4.008, 16.814], [-5.352, 1.344, 16.657], [-1.565, -0.007, 16.812], [-4.57, -2.646, 16.622], [-3.056, 1.789, 17.545], [-6.164, -0.883, 17.245], [-3.84, 5.784, 17.564], [-6.926, 3.112, 17.235], [-4.004, -0.448, 18.626], [-0.624, 2.248, 18.514], [-4.768, 3.51, 18.624], [-1.399, 6.253, 18.595], [-2.338, 3.975, 19.643], [-5.398, 1.336, 20.039], [-1.574, 0.015, 19.66], [-4.627, -2.657, 20.013]]}, "structure_relaxed_in_r2scan": {"lattice_angstrom": [[-1.538, 7.991, 0.0], [-6.152, -5.327, 0.0], [0.733, -2.205, 34.502]], "species": ["Ga", "Ga", "Ga", "Ga", "Ni", "Ni", "Ni", "Ni", "Hf", "Hf", "Hf", "Hf", "Ni", "Ni", "Ni", "Ni", "Si", "Si", "Si", "Si", "Si", "Si", "Si", "C", "C", "C", "C", "C", "C", "C", "Si", "Si", "Si", "Si", "Si", "Si", "Si", "C", "C", "C", "C", "C", "C", "C", "Si", "Si", "Si", "Si", "Si", "Si", "Si", "C", "C", "C", "C", "C", "C", "C", "Si", "Si", "Si", "Si", "Si", "Si", "Si", "C", "C", "C", "C", "C", "C", "C", "Si", "Si", "Si", "Si", "Si", "Si", "Si", "C", "C", "C", "C", "C", "C", "C", "Si", "Si", "Si", "Si", "Si", "Si", "Si", "C", "C", "C", "C", "C", "C", "C", "Si", "Si", "Si", "Si", "Si", "Si", "Si", "C", "C", "C", "C", "C", "C", "C", "Si", "Si", "Si", "Si", "Si", "Si", "Si", "C", "C", "C", "C", "C", "C", "C", "Si", "Si", "Si", "Si", "Si", "Si", "Si", "Ni", "Ni", "Ni", "Ni", "Si", "Ni", "Ni", "Ni", "Ga", "Ga", "Ga", "Ga", "Hf", "Hf", "Hf", "Hf", "Ni", "Ni", "Ni", "Ni", "Ga", "Ga", "Ga", "Ga", "Ni", "Ni", "Ni", "Ni", "Hf", "Hf", "Hf", "Hf", "Ni", "Ni", "Ni", "Ni"], "cartesian_positions_angstrom": [[-3.026, 0.0, -14.301], [-6.144, -2.698, -13.985], [-3.848, 3.989, -14.103], [-6.935, 1.364, -13.983], [-1.542, 4.444, -13.488], [-0.849, 0.424, -13.271], [-4.546, 1.716, -13.255], [-3.808, -2.143, -13.263], [-6.137, 3.548, -11.94], [-5.72, -0.5, -11.87], [-2.225, 2.5, -11.972], [-2.935, 5.991, -12.008], [-3.11, 0.008, -11.898], [-3.831, -2.203, -10.787], [-0.804, 0.45, -10.803], [-4.608, 1.757, -10.784], [-4.262, 4.06, -9.876], [-6.662, 1.665, -9.877], [-5.997, -3.068, -9.888], [-1.557, 4.452, -9.824], [-2.782, 1.358, -9.626], [-4.399, -0.439, -9.605], [-2.029, -0.949, -9.632], [-6.121, -3.464, -7.949], [-4.552, 4.367, -7.944], [-6.245, 1.759, -7.944], [-1.54, 4.439, -7.889], [-4.624, -0.833, -7.787], [-3.02, 1.756, -7.8], [-1.578, -0.928, -7.801], [-6.153, 3.552, -7.353], [-6.154, -1.738, -7.237], [-3.042, 3.531, -7.236], [-1.571, 6.194, -7.235], [-4.635, 0.932, -7.227], [-1.489, 0.884, -7.23], [-3.099, -1.816, -7.226], [-1.513, 0.882, -5.337], [-3.066, 3.552, -5.341], [-6.158, -1.77, -5.341], [-1.541, 6.206, -5.34], [-3.09, -1.795, -5.335], [-4.622, 0.912, -5.335], [-6.152, 3.552, -5.404], [-6.138, -3.55, -4.732], [-1.538, 4.439, -4.717], [-4.622, -0.882, -4.729], [-6.16, 1.787, -4.732], [-1.538, -0.898, -4.727], [-3.066, 1.779, -4.728], [-4.618, 4.426, -4.732], [-6.152, -3.552, -2.836], [-1.538, 4.44, -2.836], [-4.614, -0.888, -2.836], [-6.152, 1.776, -2.836], [-1.538, -0.888, -2.836], [-3.076, 1.776, -2.836], [-4.614, 4.44, -2.836], [-4.614, -2.664, -2.205], [-6.152, 0.0, -2.205], [-3.076, 0.0, -2.205], [-4.614, 2.664, -2.205], [0.0, 0.0, -2.205], [-1.538, 2.664, -2.205], [-3.076, 5.327, -2.205], [-4.614, -2.664, -0.312], [-6.152, 0.0, -0.312], [-3.076, 0.0, -0.312], [-4.614, 2.664, -0.312], [0.0, 0.0, -0.312], [-1.538, 2.664, -0.312], [-3.076, 5.327, -0.312], [-6.152, -3.552, 0.312], [-1.538, 4.44, 0.312], [-4.614, -0.888, 0.312], [-6.152, 1.776, 0.312], [-1.538, -0.888, 0.312], [-3.076, 1.776, 0.312], [-4.614, 4.44, 0.312], [-6.152, -3.552, 2.199], [-1.538, 4.44, 2.199], [-4.614, -0.888, 2.199], [-6.152, 1.776, 2.199], [-1.538, -0.888, 2.199], [-3.076, 1.776, 2.199], [-4.614, 4.44, 2.199], [-1.538, 0.888, 2.83], [-3.076, 3.552, 2.83], [-6.152, -1.776, 2.83], [-1.538, 6.215, 2.83], [-3.076, -1.776, 2.83], [-4.614, 0.888, 2.83], [-6.152, 3.552, 2.83], [-1.537, 0.886, 4.723], [-3.073, 3.554, 4.723], [-6.156, -1.778, 4.728], [-1.537, 6.216, 4.725], [-3.075, -1.769, 4.728], [-4.616, 0.89, 4.723], [-6.146, 3.549, 4.728], [-6.149, -3.56, 5.344], [-1.54, 4.446, 5.355], [-4.621, -0.884, 5.344], [-6.153, 1.771, 5.356], [-1.531, -0.886, 5.356], [-3.075, 1.776, 5.341], [-4.606, 4.446, 5.344], [-3.075, 1.777, 7.223], [-4.627, -0.885, 7.231], [-4.603, 4.454, 7.23], [-6.144, -3.566, 7.231], [-6.153, 1.767, 7.254], [-1.526, -0.883, 7.253], [-1.544, 4.448, 7.253], [-4.612, -2.663, 7.827], [-1.524, 2.665, 7.843], [-3.08, -0.009, 7.846], [-4.619, 2.677, 7.846], [-3.076, 5.344, 7.906], [-7.675, 2.657, 7.911], [-6.161, -0.008, 7.907], [-4.61, -2.663, 9.701], [-1.518, 2.652, 9.715], [-4.609, 2.691, 9.718], [-3.093, -0.009, 9.72], [-3.068, 5.353, 9.836], [-7.672, 2.647, 9.839], [-6.169, -0.007, 9.835], [-3.075, 1.778, 10.227], [-6.138, -3.531, 10.362], [-4.63, 4.447, 10.377], [-4.6, -0.908, 10.371], [-6.055, 1.763, 10.509], [-1.571, -0.806, 10.517], [-1.589, 4.372, 10.5], [-4.617, -2.67, 11.95], [-7.115, 3.024, 12.094], [-6.13, -0.703, 12.116], [-3.723, 5.678, 12.162], [-3.089, 1.771, 12.438], [-2.235, 3.906, 12.823], [-5.349, 1.461, 12.854], [-1.667, -0.014, 12.867], [-1.553, 6.217, 13.13], [-3.931, -0.556, 13.236], [-4.659, 3.695, 13.241], [-0.633, 2.21, 13.199], [-6.923, 3.024, 14.715], [-6.243, -0.843, 14.729], [-3.756, 5.824, 14.805], [-3.052, 1.787, 14.961], [-1.534, 6.22, 15.97], [-4.618, 3.594, 15.923], [-0.717, 2.22, 15.873], [-3.868, -0.452, 15.936], [-2.333, 3.985, 16.842], [-5.353, 1.347, 16.735], [-1.572, 0.0, 16.838], [-4.585, -2.651, 16.65], [-3.07, 1.785, 17.57], [-6.161, -0.886, 17.254], [-3.84, 5.772, 17.442], [-6.932, 3.11, 17.229], [-3.971, -0.479, 18.62], [-0.631, 2.241, 18.515], [-4.765, 3.564, 18.613], [-1.444, 6.249, 18.585], [-2.335, 3.964, 19.678], [-5.393, 1.344, 19.957], [-1.564, 0.039, 19.738], [-4.652, -2.647, 20.014]]}}], "notes_on_the_results": {"notes": ["the search could add or remove atoms at the chemical potentials given, as if from a reservoir, and the interface energy includes what that gained; had the two crystals been their only source, with pure elements left over, the same cells would give 2.14 J/m², or less if those elements reacted in turn"]}, "run_times": ["structure search with the learned potential PET-MAD (171 atoms): 1,046 s on 16 vCPUs (AMD EPYC).", "r²SCAN relaxation in our DFT code (171 atoms): 165 s on 16 vCPUs (Intel Xeon).", "r²SCAN single point in our DFT code (171 atoms): 1,785 s on 16 vCPUs (Intel Xeon)."]}